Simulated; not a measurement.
{"formula": "Y2Cu4AgGa3", "space_group": "P-4m2", "property": "electric field gradients and quadrupole couplings", "method": {"name": "r²SCAN", "program": "dft", "known_error": "In our tests on 74 crystals, 83 quadrupole couplings of various elements lay typically 10% from the measured ones, and within 25% four times in five, though small ones can be far off."}, "notes": ["The gradients are for atoms at rest. Vzz is the tensor's principal value of largest size. A coupling is the size of eQVzz/h, for the isotope's tabulated quadrupole moment Q (Stone, IAEA, INDC(NDS)-0833, 2021). A site's number counts its element's sites in the structure's order."], "caution": "Some of these results are doubtful; see the notes after them.", "structure": {"cell": {"a": 4.084, "c": 10.327}, "sites": [["Y", "2g", 0, 0.5, 0.2386], ["Cu", "1a", 0, 0, 0], ["Cu", "1b", 0.5, 0.5, 0], ["Cu", "2g", 0, 0.5, 0.6455], ["Ag", "1c", 0.5, 0.5, 0.5], ["Ga", "1d", 0, 0, 0.5], ["Ga", "2g", 0, 0.5, 0.8741]], "relaxed_in": "r²SCAN", "starting_structure": "a calculated one from the Alexandria database"}, "values": {"sites": {"Y": {"Vzz_1e21_V_per_m2": 3.04, "asymmetry": 0.3}, "Cu1": {"Vzz_1e21_V_per_m2": -0.4, "asymmetry": 0.0, "Vzz_axis": "along c", "isotope": "63Cu", "quadrupole_coupling_size_MHz": 2.14, "highest_NQR_line_MHz": 1.07}, "Cu2": {"Vzz_1e21_V_per_m2": -0.15, "asymmetry": 0.0, "Vzz_axis": "along c", "isotope": "63Cu", "quadrupole_coupling_size_MHz": 0.809, "highest_NQR_line_MHz": 0.404}, "Cu3": {"Vzz_1e21_V_per_m2": -0.64, "asymmetry": 0.9, "Vzz_axis": "along c (towards a neighbouring Ga)", "isotope": "63Cu", "quadrupole_coupling_size_MHz": 3.43, "highest_NQR_line_MHz": 1.93}, "Ag": {"Vzz_1e21_V_per_m2": -1.91, "asymmetry": 0.0}, "Ga1": {"Vzz_1e21_V_per_m2": -3.64, "asymmetry": 0.0, "isotope": "69Ga", "quadrupole_coupling_size_MHz": 15.0, "highest_NQR_line_MHz": 7.52}, "Ga2": {"Vzz_1e21_V_per_m2": 1.0, "asymmetry": 0.41, "isotope": "69Ga", "quadrupole_coupling_size_MHz": 4.13, "highest_NQR_line_MHz": 2.12}}}, "ground_state": {"method": "r²SCAN", "program": "dft", "energy_above_hull_meV_per_atom": 56, "magnetic_order": "none"}, "notes_on_the_results": {"notes": ["At Cu1, a coarser mesh of k-points changes the gradient by 8%.", "At Cu2, a coarser mesh of k-points changes the gradient by 13%.", "At Cu3, a coarser mesh of k-points changes the gradient by 9%.", "By Löwdin's projections, Cu1's d orbitals hold 9.69 electrons, and dxy + dx²−y² − (dxz + dyz)/2 − dz² is +0.01, with z along the axis of Vzz; Cu2's d orbitals hold 9.69 electrons, and dxy + dx²−y² − (dxz + dyz)/2 − dz² is +0.01, with z along the axis of Vzz; Cu3's d orbitals hold 9.72 electrons, and dxy + dx²−y² − (dxz + dyz)/2 − dz² is +0.02, with z along the axis of Vzz. These counts move charge from anions to cations, so they compare only between sites with like neighbours, and to about 0.03 electron. A positive imbalance makes Vzz more positive, but uneven p orbitals, which aren't counted, often outweigh it.", "At Y, Ag, Ga1 and Ga2, a coarser mesh of k-points may change the gradient by up to a quarter, or by 0.04 × 10²¹ V/m² where it is small.", "Where the asymmetry is near 1, Vzz's sign and axis say little."]}, "run_times": {"this_property": ["r²SCAN single point with electric field gradients, 2 runs (10 atoms): 30 s (1,152 k-points) and 49 s (2,250 k-points) on 16 vCPUs (AMD EPYC).", "r²SCAN single point (10 atoms, 486 k-points): 63 s on 4 vCPUs (AMD EPYC).", "Together these used 25 vCPU-minutes."]}}